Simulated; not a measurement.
{"formula": "Sc3Pt2Ga4", "space_group": "C2/m", "property": "surface energy and work function", "of": {"face": "(3 1 -3)", "termination": "Sc3Pt2Ga4, with Sc3Pt2Ga4 at 2.18 Å beneath it as cut"}, "method": {"name": "r²SCAN on a slab", "program": "dft", "known_error": "In our r²SCAN tests, work functions were 0.2 eV too low on average and up to 0.7 (37 faces of 16 crystals), and five elements' mean surface energies within 21% of measurement; compounds' are untested."}, "notes": ["The surface stress is rough: in our test on one face of a metal, it went from 0.8 to 1.9 N/m with the mesh and the thickness.", "The cut breaks 22.5 Sc–Ga (2.78 to 3.18 Å), 11.3 Sc–Pt (2.88 to 3.07 Å), 5.6 Pt–Ga (2.54 to 2.55 Å) and 2.8 Ga–Ga (2.60 to 2.62 Å) bonds per nm², for the two new faces together.", "The slab is bare and stoichiometric. A learned potential (PET-OMat) chose its cut and starting positions, from which r²SCAN relaxed it. A reconstruction may have been missed, and no other thickness was tried.", "The values leave out spin–orbit coupling."], "values": {"surface_energy_J_per_m2": 1.66, "work_function_eV": 4.34, "tensile_surface_stress_averaged_over_directions_N_per_m": 1.8, "outer_atoms_move_out_from_slab_middle_A": {"Sc": {"least": -0.12, "greatest": 0.0}, "Ga": 0.19, "Pt": -0.16}}, "structure": {"cell": {"a": 9.726, "b": 4.364, "c": 8.248, "beta": 117.67}, "sites": [["Sc", "2a", 0, 0, 0], ["Sc", "4i", 0.3375, 0, 0.3286], ["Pt", "4i", 0.3897, 0, 0.7249], ["Ga", "4i", 0.0914, 0, 0.4235], ["Ga", "4i", 0.3124, 0, 0.9792]], "relaxed_in": "r²SCAN", "starting_structure": "a calculated one from the Open Quantum Materials Database", "slab": {"atoms": 45, "thickness_A": 10.9, "surface_cell": {"a": 8.15, "b": 9.39, "gamma": 112.0}}}, "ground_state": {"method": "r²SCAN", "program": "dft", "energy_above_hull_meV_per_atom": 17, "magnetic_order": "none"}, "notes_on_the_results": {"notes": ["Relaxing forms new Ga–Ga bonds of 2.79 Å in place of severed ones."]}, "run_times": {"this_property": ["The learned potential PET-OMat, first guess at the structure, which DFT may not use (9 atoms): 12 s on 4 vCPUs (AMD EPYC).", "The learned potential PET-OMat, screening and relaxations of candidate slabs, 3 runs (at most 112 atoms): from 27 s (1 face) to 4.8 min (14 faces) on 16 vCPUs, summing to 5.8 min.", "r²SCAN relaxation in a fixed cell, 3 runs (cell with vacuum): from 37 s (18 atoms, 81 k-points, 6 steps) to 2.5 min (45 atoms, 20 k-points, 10 steps) on 16 vCPUs (Intel Xeon), summing to 4.3 min.", "r²SCAN single point, 6 runs: from 38 s to 67 s (both of those: 9 atoms, 1,260 k-points) on 16 vCPUs (Intel Xeon), summing to 5.3 min.", "Together these used 4.1 vCPU-hours.", "These runs were for 3 cuts of its faces together."]}}